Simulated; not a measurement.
{"formula": "GdScZn4", "space_group": "P6/mmm", "property": "relaxed structure and formation energy", "method": {"name": "r²SCAN", "program": "dft", "known_error": "On alloys and other crystals with few anions or none in our tests, it missed measured formation enthalpies by 0.05 eV per atom and volumes by 1.5% on average. Its competing phases and elements may have used any of our builds. Put on one zero, their energies agreed within 0.13 meV per atom in nine of ten, but about one magnetic run in fifty ended in another state."}, "notes": ["A learned potential took the relaxation's first steps, and DFT finished it. No distortion of lower symmetry was looked for, except any that an order of spins or orbitals brings, so the crystal may be unstable against one.", "The hull is built from a list of measured and predicted phases of these elements, in the same method. Most of those were relaxed by a learned potential and then loosely by DFT, which in a few left the potential's cell as it was.", "In our tests the cohesive energies of 22 transition metals missed by 0.4 eV per atom on average, and a compound carries its elements' errors in proportion.", "The states at the Fermi level are averaged over about 0.1 eV.", "Our list of phases has no other structure of this formula, so none was compared.", "r²SCAN can choose the wrong magnetic order in a metal."], "structure": {"cell": {"a": 4.355, "c": 6.874}, "sites": [["Gd", "1a", 0, 0, 0], ["Sc", "1b", 0, 0, 0.5], ["Zn", "4h", "1/3", "2/3", 0.2882]], "relaxed_in": "r²SCAN", "before_relaxation": {"source": "a guess, made by putting other elements into another crystal's structure, and relaxing or resizing it with learned potentials", "space_group": "P6/mmm", "cell": {"a": 4.358, "c": 6.915}, "sites": [["Gd", "1a", 0, 0, 0], ["Sc", "1b", 0, 0, 0.5], ["Zn", "4h", "1/3", "2/3", 0.2876]]}}, "values": {"formation_energy_eV_per_atom": -0.416, "energy_above_hull_meV_per_atom": 0, "cohesive_energy_eV_per_atom": 2.74, "band_gap_eV": 0.0, "states_at_fermi_level_per_eV_per_atom": 0.56, "unenhanced_sommerfeld_coefficient_mJ_per_K2_per_mol_of_atoms": 1.31, "density_g_per_cm3": 6.82, "volume_Å3_per_atom": 18.82, "magnetic_order": "ferromagnetic", "kind_of_order_is_decided_in_this_method": true, "net_moment_μB_per_formula_unit": 7.84, "dimensions_of_bonding": 3, "is_polar": false, "nearest_neighbours_Å": {"Zn–Zn": 2.51, "Sc–Zn": 2.91, "Gd–Zn": 3.2}, "neighbours": {"Gd": "12 Zn at 3.20 Å and 2 Sc at 3.44 Å", "Sc": "12 Zn at 2.91 Å and 2 Gd at 3.44 Å", "Zn": "4 Zn (3 at 2.51 and 1 at 2.91 Å), 3 Sc at 2.91 Å and 3 Gd at 3.20 Å"}, "lowest_mixture_of_other_formulas": [{"formula": "GdZn2", "space_group": "Imma", "share_of_atoms": 0.5, "formation_energy_eV_per_atom": -0.405, "structure_is_from": "the Materials Project"}, {"formula": "ScZn2", "space_group": "P6/mmm", "share_of_atoms": 0.5, "formation_energy_eV_per_atom": -0.407, "structure_is_by_analogy": true}], "energy_above_that_mixture_meV_per_atom": -11}, "notes_on_the_results": {"notes": ["The formation energy is relative to ferromagnetic hcp Gd, hcp Sc (ferromagnetic in r²SCAN, unlike the real metal; the moments lower that metal by about 40 meV per Sc atom) and hcp Zn.", "The relaxed crystal is itself among the listed phases, one built by analogy with a form of LaScZn₄."]}, "run_times": {"relaxation_and_ground_state": ["The learned potential PET-OMat, first guess at the structure, which DFT may not use (6 atoms): 8 s on 4 vCPUs (AMD EPYC).", "r²SCAN single point, 7 runs (spin-polarised): from 5 s (6 atoms, 108 k-points) to 11 s (6 atoms, 1,152 k-points) on 4 vCPUs (AMD EPYC), summing to 53 s.", "r²SCAN single point, 4 runs (spin-polarised): from 9 s (12 atoms, 576 k-points) to 24 s (24 atoms, 216 k-points, light settings) on 16 vCPUs, summing to 61 s.", "r²SCAN relaxation, 2 runs (spin-polarised): 6 s (6 atoms, 486 k-points, 5 steps) and 12 s (12 atoms, 576 k-points, 4 steps) on 16 vCPUs (AMD EPYC).", "r²SCAN single point with band energies (6 atoms, 1,152 k-points, bands at 174 k-points, spin-polarised): 7 s on 16 vCPUs (AMD EPYC).", "Together these used 27 vCPU-minutes."]}}